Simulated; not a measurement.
{"formula": "LaRh5Sn2", "space_group": "Immm", "property": "Mössbauer parameters", "of": {"nucleus": "119Sn"}, "method": {"name": "r²SCAN", "program": "dft", "known_error": "In our tests its isomer shifts missed 27 measured ones by 0.12 mm/s on average, and its splittings were typically a quarter off, and too large for tin(II)."}, "notes": ["The parameters are for atoms at rest. Velocities are for the γ ray of 23.87 keV. The splitting has the sign of eQVzz, for the excited level's tabulated quadrupole moment Q of −132 mb (Stone, IAEA, INDC(NDS)-0833, 2021).", "The hyperfine field rests on the calculated magnetic order, leaves out its orbital and dipolar parts, and isn't given as a value. At Sb in Pd₂MnSb it was 15% too large (Phys. Rev. C 13, OSTI 7362589).", "The isomer shift is against CaSnO₃ or SnO₂, from the density at the nucleus by a straight line that is fitted to the measured shifts of 27 sites. How well it ranks similar crystals hasn't been tested.", "Spin–orbit coupling is left out, which can move the gradients at and beside Sn. In our tests it moved some heavy elements' by next to nothing, and Bi's in Bi₂Se₃ by over half.", "The gradients are those of the magnetic state, whose order, uneven filling of the orbitals or slight distortion can give a site a gradient or an asymmetry that the structure's symmetry forbids.", "The remaining notes are on the crystal's structure and ground state.", "The magnetic orders were compared without spin–orbit coupling, which is strong on Rh, and can change which is lowest."], "caution": "The crystal's structure or ground state is in some doubt; see the notes after the results.", "values": {"sites": {"Sn": {"isomer_shift_mm_per_s": 1.63, "quadrupole_splitting_mm_per_s": -0.85, "Vzz_1e21_V_per_m2": 10.2, "asymmetry": 0.17, "Vzz_axis": "along a", "contact_hyperfine_field_T": null}}}, "structure": {"cell": {"a": 3.992, "b": 6.924, "c": 10.879}, "sites": [["La", "2a", 0, 0, 0], ["Rh", "2d", 0.5, 0, 0.5], ["Rh", "8l", 0, 0.197, 0.3741], ["Sn", "4j", 0.5, 0, 0.2623]], "relaxed_in": "r²SCAN", "starting_structure": "a calculated one from the Alexandria database"}, "ground_state": {"method": "r²SCAN", "program": "dft", "energy_above_hull_meV_per_atom": 137, "magnetic_order": "antiferromagnetic"}, "notes_on_the_results": {"notes": ["At Sn the calculation gives a contact hyperfine field of size 0.5 T.", "By Löwdin's projections, Sn's valence shell holds 1.34 s and 2.63 p electrons, of which the p orbital along the axis of Vzz holds 0.82 electrons, and the two across it 0.90 each on average. These counts move charge from anions to cations, so they compare only between sites with like neighbours, and to about 0.03 electron. In our tests an imbalance of under 0.2 electron followed the gradient poorly. In a few test crystals an s electron was worth about +3.6 mm/s of shift, and a p electron −0.4.", "The remaining notes are on the crystal's structure and ground state.", "DFT often gives a metal weak moments that the real one lacks, so this one's may not be real."]}, "run_times": {"this_property": ["r²SCAN single point with electric field gradients, 2 runs (16 atoms, spin-polarised): 43 s (324 k-points) and 48 s (640 k-points) on 16 vCPUs.", "r²SCAN single point (16 atoms, 324 k-points, spin-polarised): 60 s on 16 vCPUs (Intel Xeon).", "Together these used 40 vCPU-minutes."]}}